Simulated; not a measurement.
{"formula": "Mg2NiO3", "space_group": "C2/m", "property": "band gap", "method": {"name": "HSE06, without phonons or spin–orbit coupling", "program": "dft", "known_error": "In our tests on 44 magnetic insulators of 3d metals, HSE06 missed the measured gap, mostly an edge of absorption, by 0.7 eV on average, and was usually too wide."}, "notes": ["Whether the gap is direct is judged in the zone of the magnetic cell, which is twice as large as the crystal's primitive cell and folds its bands.", "Excitations within a partly filled d shell can absorb light far below this gap.", "The remaining notes are on the crystal's structure and ground state.", "r²SCAN+U can choose the wrong magnetic order, or give one to a crystal that really has none."], "values": {"band_gap_eV": 5.35, "gap_type": "indirect", "least_direct_gap_eV": 5.42, "sizes_of_the_largest_moments_within_atomic_spheres_μB": {"Ni": 1.71}}, "structure": {"cell": {"a": 5.144, "b": 8.91, "c": 5.127, "beta": 109.53}, "sites": [["Mg", "2a", 0, 0, 0], ["Mg", "2d", 0, 0.5, 0.5], ["Mg", "4g", 0, 0.3317, 0], ["Ni", "4h", 0, 0.1664, 0.5], ["O", "4i", 0.2524, 0, 0.7525], ["O", "8j", 0.25, 0.3341, 0.7524]], "relaxed_in": "r²SCAN+U (U = 2.4 eV on Ni)", "starting_structure": "a calculated one from the Alexandria database"}, "ground_state": {"method": "r²SCAN+U", "program": "dft", "energy_above_hull_meV_per_atom": 7, "band_gap_eV": 4.11, "magnetic_order": "antiferromagnetic"}, "run_times": {"this_property": ["HSE06 single point with band energies (24 atoms, 30 k-points, bands at 8 k-points, spin-polarised): 1.7 min on 16 vCPUs (Intel Xeon)."]}}